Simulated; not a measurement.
{"material": "amorphous SiO₂/largely crystalline HfO₂ with an oxide layer of 75% Po and 25% Lu", "family": "dipole layers between amorphous silica and largely crystalline hafnia", "design": {"dopant": "Lu", "codopant": "Po", "share": 75}, "added_cations_1e14_per_cm2": {"Lu": 1.81, "Po": 5.44}, "method": "Learned potentials made this structure. NEP89 quenched the two films, and PET-MAD relaxed them, and then, with every mass set to 25 u, melted the middle of the stack at 5000 K, held it at 3200 K for 4.5 ps, cooled it to 1400 K in 9 ps and then to 100 K, and relaxed it. r²SCAN at 500 eV (PAW, Γ point, dipole correction) then relaxed it for up to 12 steps, towards 0.12 eV/Å. Atoms tagged 0 stayed where the potentials put them, and those tagged 2 moved as one body. The undoped stacks' and crystalline oxides' values were calculated beforehand in the DFT code, with the same PAW files. A threshold shift is the vacuum step of a blank, which is the same stack with a layer of HfO₂, less this stack's.", "check_against_measurements": "This method missed its check: for six elements, differences between mean shifts were 0.32 V off, where 0.25 was allowed and predicting no change gives 0.44. That supports a large change's direction, and not its size. The other quantities are unchecked. No measured shift was compared for Lu. No measured shift was compared for Po.", "limits": "There is no silicon channel, gate metal or fixed charge, and the layer was put at the interface by hand. The potentials have no explicit long-range electrostatics. PET-MAD's energies favour large dipoles more than r²SCAN's do, so it probably exaggerates differences between layers. The slab's free faces can set its gap. The melt's height is fixed by an assumed volume for each oxide, which the added thickness mostly repeats.", "note": "This is one small glass. Its step scatters from glass to glass by 0.6 to 1.2 V, depending on the layer, so only the mean of many is a prediction. A state's shares are as the DFT code divides it among the atoms, and another division would give other shares.", "zero_of_the_shifts": "The blank only adds HfO₂ to HfO₂, which should shift nothing, yet its vacuum step lies 0.26 ± 0.05 V from that of the stack with no layer, for an unknown cause. So the zero of these shifts is unsure by about that much, and those from the blank were mostly more negative than the measured ones.", "threshold_shift_of_all_cells_V": {"mean": -0.796, "standard_error": 0.071, "cells": 125, "mean_from_the_stack_with_no_layer": -0.527}, "r2SCAN": {"vacuum_step_hafnia_less_silica_eV": -0.057, "slab_gap_eV": 3.143, "highest_filled_state_shares": {"Si": 0.0, "O": 0.96, "Hf": 0.04, "Po": 0.0, "Lu": 0.0}, "lowest_empty_state_shares": {"Si": 0.01, "O": 0.48, "Hf": 0.03, "Po": 0.47, "Lu": 0.0}, "threshold_shift_V": -2.085, "largest_force_left_eV_per_angstrom": 0.193, "dopants": {"Lu": {"effective_coordination_number": 5.36, "oxygen_bond_angstrom": 2.231, "share_of_its_oxygens_on_Si": 0.55, "share_of_its_oxygens_on_Hf": 0.27}, "Po": {"effective_coordination_number": 3.94, "oxygen_bond_angstrom": 2.1, "share_of_its_oxygens_on_Si": 0.39, "share_of_its_oxygens_on_Hf": 0.57}}, "Si_O_Si_bridges": 42, "oxygens_on_one_Si": 14, "O_O_bonds": 0}, "structure_from_the_learned_potentials": {"cell_angstrom": [10.5, 10.5, 30.0], "elements": "Si Si O O O Si O Si Si O O Si O O Si O O O O O O Si O O Si Si Si Si O O O Si O O O O Si O Si O O O O O Si O O O Si O O Si O Si O O Si O O O Si O Si O O O O O Si O Si O Hf O Hf O O O O O O O O O Hf Hf Hf Hf O O O O O O O Hf Hf Hf O O O O O Hf Hf O O O O Hf O Hf O O O Hf O Hf Hf O Hf O O Hf O O O O Hf Hf Hf O Hf O O O O O Hf O Hf O O O O O O O Po Po O Lu O O O Po Lu O O O O O Po O Po O Po", "tags": "11010011101110000100101101000010011000100000001101111100010111110011101111111111112121212122211211222122222122221212212212121221212111212111122211111111111111111111111", "positions_angstrom": [[0.25, 4.553, 13.139], [5.643, 7.45, 9.789], [6.332, 1.3, 5.486], [7.176, 6.698, 13.455], [5.314, 8.679, 8.694], [4.929, 1.329, 6.34], [6.482, 2.382, 10.843], [7.617, 3.583, 10.739], [1.28, 9.531, 11.993], [9.841, 3.925, 7.213], [7.157, 4.868, 11.617], [7.502, 1.536, 11.869], [8.679, 8.893, 17.452], [1.359, 10.039, 5.733], [8.41, 9.022, 7.68], [3.289, 8.158, 5.913], [5.456, 6.79, 6.709], [1.367, 5.619, 13.638], [3.045, 9.826, 7.926], [9.927, 9.384, 7.251], [4.327, 6.506, 10.299], [8.284, 3.799, 7.675], [2.877, 2.606, 10.525], [2.319, 8.35, 11.741], [10.483, 0.13, 6.378], [0.925, 7.068, 17.922], [7.74, 1.018, 6.26], [6.879, 6.454, 7.404], [4.402, 2.863, 6.42], [0.426, 1.409, 7.248], [6.011, 7.885, 11.269], [3.821, 6.833, 6.692], [3.861, 0.31, 5.65], [2.988, 3.299, 14.75], [1.623, 1.126, 15.47], [8.003, 7.577, 7.075], [0.567, 2.962, 7.639], [3.082, 6.84, 8.17], [1.542, 3.539, 10.439], [7.867, 2.301, 7.247], [8.279, 9.181, 9.272], [9.19, 0.723, 5.507], [6.716, 6.516, 9.023], [3.444, 5.372, 6.066], [4.472, 10.071, 8.699], [1.948, 3.514, 7.065], [8.037, 0.16, 11.293], [4.173, 0.182, 10.196], [2.856, 9.693, 6.295], [5.48, 8.73, 13.274], [1.933, 0.474, 11.58], [3.283, 5.719, 9.312], [0.916, 9.677, 13.602], [8.716, 3.801, 15.507], [8.104, 3.951, 9.267], [0.556, 2.949, 9.257], [3.469, 4.04, 7.015], [1.968, 5.959, 18.468], [7.447, 10.14, 7.042], [7.709, 9.263, 13.942], [7.915, 5.316, 13.001], [4.144, 1.499, 12.594], [7.008, 8.187, 12.704], [0.839, 3.672, 11.891], [3.98, 4.497, 8.52], [5.157, 0.792, 7.873], [2.025, 5.088, 10.088], [10.451, 9.485, 11.004], [3.333, 1.181, 11.212], [7.414, 4.981, 6.979], [8.862, 9.354, 10.799], [10.22, 3.562, 14.322], [8.736, 4.952, 18.197], [1.199, 8.631, 18.396], [7.769, 1.102, 20.385], [7.404, 9.875, 19.364], [9.568, 8.583, 20.713], [4.158, 5.5, 13.69], [7.472, 3.807, 16.682], [6.816, 4.397, 18.953], [5.976, 1.736, 20.861], [9.338, 2.375, 20.897], [2.405, 9.495, 24.505], [6.093, 7.638, 20.61], [2.403, 2.811, 22.98], [5.941, 3.003, 17.776], [5.902, 8.06, 22.985], [5.1, 9.86, 17.703], [4.153, 6.656, 22.499], [9.909, 6.732, 18.422], [9.404, 9.491, 24.51], [7.653, 9.178, 22.693], [2.402, 1.435, 24.452], [9.098, 2.15, 15.906], [4.373, 5.848, 19.707], [4.155, 0.146, 24.077], [0.859, 9.464, 20.159], [8.712, 0.484, 17.405], [2.404, 6.685, 24.455], [0.653, 9.178, 22.69], [0.656, 6.658, 22.498], [7.35, 6.717, 17.713], [0.653, 3.928, 22.687], [5.903, 2.812, 22.98], [7.654, 0.144, 24.078], [2.401, 4.243, 24.506], [7.652, 6.658, 22.499], [4.669, 3.278, 19.597], [4.152, 1.407, 22.496], [7.654, 5.395, 24.078], [0.656, 1.406, 22.494], [9.404, 2.811, 22.979], [10.173, 3.746, 18.794], [5.905, 4.24, 24.509], [6.075, 8.549, 16.066], [4.153, 5.395, 24.081], [7.655, 1.407, 22.495], [8.225, 7.984, 19.335], [0.654, 5.394, 24.078], [9.404, 6.682, 24.453], [3.192, 2.014, 16.498], [4.154, 3.929, 22.692], [2.345, 8.245, 20.837], [9.404, 8.061, 22.984], [4.216, 8.109, 18.014], [4.157, 9.181, 22.688], [9.404, 1.431, 24.448], [6.813, 0.349, 16.643], [2.405, 8.061, 22.983], [4.024, 1.429, 20.224], [0.654, 0.146, 24.076], [4.111, 3.942, 17.215], [4.106, 7.905, 19.918], [2.07, 2.592, 18.099], [5.903, 9.489, 24.514], [2.338, 3.074, 20.671], [9.404, 4.241, 24.507], [3.634, 10.339, 16.36], [3.066, 4.304, 18.952], [10.016, 10.265, 15.894], [0.573, 2.273, 19.772], [5.905, 1.429, 24.447], [7.654, 3.929, 22.69], [5.901, 6.68, 24.455], [9.49, 5.47, 12.672], [8.161, 6.046, 20.034], [1.124, 7.246, 16.301], [3.015, 7.75, 14.546], [7.906, 7.625, 16.01], [2.681, 5.818, 15.182], [2.015, 0.583, 20.152], [3.954, 7.411, 12.557], [10.049, 0.535, 19.058], [5.174, 2.21, 15.537], [8.368, 8.175, 11.765], [6.264, 5.434, 20.644], [1.792, 9.242, 15.64], [7.631, 1.903, 18.552], [4.635, 1.368, 18.081], [9.418, 5.109, 16.221], [6.945, 1.443, 13.369], [8.676, 2.703, 11.664], [10.382, 1.158, 14.441], [7.726, 4.239, 14.203], [4.766, 3.21, 13.761], [4.574, 9.957, 19.74], [6.038, 10.326, 14.635]]}, "structure_after_r2SCAN": {"cell_angstrom": [10.5, 10.5, 30.0], "elements": "Si Si O O O Si O Si Si O O Si O O Si O O O O O O Si O O Si Si Si Si O O O Si O O O O Si O Si O O O O O Si O O O Si O O Si O Si O O Si O O O Si O Si O O O O O Si O Si O Hf O Hf O O O O O O O O O Hf Hf Hf Hf O O O O O O O Hf Hf Hf O O O O O Hf Hf O O O O Hf O Hf O O O Hf O Hf Hf O Hf O O Hf O O O O Hf Hf Hf O Hf O O O O O Hf O Hf O O O O O O O Po Po O Lu O O O Po Lu O O O O O Po O Po O Po", "tags": "11010011101110000100101101000010011000100000001101111100010111110011101111111111112121212122211211222122222122221212212212121221212111212111122211111111111111111111111", "positions_angstrom": [[0.112, 4.526, 13.032], [5.64, 7.455, 9.768], [6.332, 1.3, 5.486], [7.07, 6.68, 13.354], [5.314, 8.679, 8.694], [4.929, 1.329, 6.34], [6.459, 2.303, 10.76], [7.535, 3.555, 10.695], [1.273, 9.487, 11.888], [9.841, 3.925, 7.213], [6.989, 4.84, 11.521], [7.49, 1.516, 11.824], [8.561, 8.84, 17.286], [1.359, 10.039, 5.733], [8.41, 9.022, 7.68], [3.289, 8.158, 5.913], [5.456, 6.79, 6.709], [1.207, 5.599, 13.554], [3.045, 9.826, 7.926], [9.927, 9.384, 7.251], [4.35, 6.486, 10.287], [8.284, 3.799, 7.675], [2.878, 2.612, 10.537], [2.338, 8.333, 11.635], [10.483, 0.13, 6.378], [0.744, 7.005, 17.674], [7.74, 1.018, 6.26], [6.879, 6.454, 7.404], [4.402, 2.863, 6.42], [0.426, 1.409, 7.248], [6.021, 7.975, 11.198], [3.821, 6.833, 6.692], [3.861, 0.31, 5.65], [2.82, 3.205, 14.552], [1.448, 1.067, 15.348], [8.003, 7.577, 7.075], [0.567, 2.962, 7.639], [3.082, 6.84, 8.17], [1.538, 3.535, 10.426], [7.867, 2.301, 7.247], [8.279, 9.181, 9.272], [9.19, 0.723, 5.507], [6.716, 6.516, 9.023], [3.444, 5.372, 6.066], [4.472, 10.071, 8.699], [1.948, 3.514, 7.065], [8.151, 0.182, 11.284], [4.167, 0.176, 10.183], [2.856, 9.693, 6.295], [5.377, 8.672, 13.232], [1.883, 0.453, 11.487], [3.285, 5.72, 9.312], [0.86, 9.634, 13.473], [8.619, 3.731, 15.324], [8.104, 3.951, 9.267], [0.556, 2.949, 9.257], [3.469, 4.04, 7.015], [1.815, 5.883, 18.134], [7.447, 10.14, 7.042], [7.592, 9.289, 13.832], [7.789, 5.298, 12.879], [4.099, 1.428, 12.572], [6.944, 8.199, 12.646], [0.774, 3.642, 11.834], [3.98, 4.497, 8.52], [5.157, 0.792, 7.873], [2.03, 5.086, 10.087], [10.466, 9.386, 10.896], [3.299, 1.155, 11.183], [7.414, 4.981, 6.979], [8.871, 9.319, 10.785], [10.064, 3.505, 14.169], [8.6, 4.87, 18.004], [1.062, 8.565, 18.129], [7.595, 0.992, 20.144], [7.138, 9.794, 19.069], [9.395, 8.534, 20.441], [4.024, 5.421, 13.628], [7.363, 3.729, 16.479], [6.672, 4.315, 18.724], [5.839, 1.716, 20.622], [9.189, 2.212, 20.641], [2.264, 9.295, 24.244], [5.961, 7.537, 20.366], [2.261, 2.611, 22.718], [5.81, 2.93, 17.545], [5.761, 7.86, 22.724], [5.016, 9.797, 17.541], [4.012, 6.457, 22.238], [9.754, 6.662, 18.211], [9.263, 9.292, 24.249], [7.511, 8.979, 22.431], [2.261, 1.235, 24.191], [8.989, 2.065, 15.719], [4.222, 5.783, 19.453], [4.014, -0.054, 23.816], [0.726, 9.36, 19.931], [8.578, 0.428, 17.186], [2.262, 6.486, 24.194], [0.512, 8.979, 22.428], [0.515, 6.458, 22.237], [7.198, 6.646, 17.501], [0.512, 3.729, 22.426], [5.762, 2.612, 22.719], [7.513, -0.055, 23.817], [2.26, 4.044, 24.245], [7.51, 6.459, 22.238], [4.518, 3.222, 19.35], [4.011, 1.208, 22.235], [7.512, 5.195, 23.817], [0.514, 1.207, 22.233], [9.262, 2.611, 22.718], [10.03, 3.658, 18.596], [5.763, 4.04, 24.248], [5.987, 8.534, 15.934], [4.012, 5.195, 23.819], [7.513, 1.207, 22.234], [8.023, 7.898, 19.153], [0.513, 5.195, 23.816], [9.262, 6.482, 24.191], [3.048, 1.953, 16.307], [4.012, 3.729, 22.43], [2.183, 8.107, 20.566], [9.262, 7.861, 22.722], [4.063, 8.068, 17.787], [4.015, 8.982, 22.427], [9.262, 1.231, 24.187], [6.675, 0.352, 16.416], [2.263, 7.862, 22.721], [3.869, 1.364, 19.992], [0.513, -0.054, 23.814], [3.94, 3.899, 16.985], [3.97, 7.841, 19.69], [1.914, 2.535, 17.869], [5.761, 9.289, 24.253], [2.209, 2.942, 20.432], [9.263, 4.042, 24.246], [3.565, 10.3, 16.11], [2.92, 4.246, 18.728], [9.853, 10.154, 15.664], [0.428, 2.163, 19.54], [5.763, 1.229, 24.186], [7.513, 3.729, 22.428], [5.759, 6.48, 24.194], [9.359, 5.435, 12.518], [8.012, 5.949, 19.816], [0.903, 7.176, 16.047], [2.918, 7.679, 14.476], [7.79, 7.615, 15.869], [2.49, 5.789, 15.095], [1.877, 0.474, 19.864], [3.904, 7.346, 12.54], [9.902, 0.446, 18.797], [5.066, 2.209, 15.386], [8.354, 8.159, 11.754], [6.095, 5.332, 20.394], [1.678, 9.198, 15.522], [7.478, 1.831, 18.334], [4.484, 1.295, 17.875], [9.314, 5.036, 16.049], [6.909, 1.406, 13.304], [8.607, 2.738, 11.65], [10.269, 1.07, 14.286], [7.592, 4.204, 14.052], [4.618, 3.222, 13.666], [4.432, 9.883, 19.547], [5.892, 10.345, 14.497]]}, "run_times": ["melt and quench of 2 cells with the learned potential PET-MAD, 64 runs (167 atoms): 2,198 to 5,566 s each on 4 vCPUs (AMD EPYC, Intel Xeon).", "r²SCAN relaxation, 126 runs (167 atoms): 464 to 2,508 s each on 16 vCPUs (AMD EPYC, Intel Xeon).", "HSE06 single point, 4 runs (167 atoms): 649 to 1,400 s each on 16 vCPUs (AMD EPYC, Intel Xeon)."]}